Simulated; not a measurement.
{"step": "SiH2N(C(CH3)(NCH3))(CH3)* → SiHN(C(CH3)(NCH3))(CH3)* + H*", "face": "CoSi₂(111)", "about": "Part of a network of reactions for the thermal atomic layer deposition of CoSi2 on itself. The slab was cut from the crystal at rev-vdW-DF2's lattice (a = 5.349 Å), and is 10.7 Å thick, with its lowest 50% of atoms held and Si outermost. In rev-vdW-DF2 it had the lowest surface energy of 18 endings of 9 low-index faces that aren't polar, each in its smallest cell, at chemical potentials midway between those of the film's equilibria with its two neighbouring solids. In rev-vdW-DF2's tests of this slab with Cl, CO and an adatom, a finer k-mesh than the energies' moved an energy of adsorption by up to 0.02 eV (1.6%), a wider cell (where the site was the same) by 0.01 eV (1.2%), and more held layers by 0.09 eV (7.5%), where the percentages are of those energies' mean size.", "method": "Plane-wave PAW DFT in our DFT code. rev-vdW-DF2 made the structures and vibrations, from starts that learned potentials proposed, and r²SCAN+rVV10, optB88-vdW and RPBE are single points on those structures. optB88-vdW is close kin to rev-vdW-DF2, so their agreement shows little, and RPBE has no dispersion, so it binds large fragments too weakly. A star marks what is adsorbed. Each fragment is alone in its cell on a clean face, where a film that grows is crowded and rough. Energies are electronic, with no zero-point energy unless they say so. The slab is Co36Si72, with its lowest 54 atoms held, in a cell of 1.12 nm² by 27.5 Å, with a dipole correction. Its k-mesh is 2×2 shifted for structures and 3×3 shifted for energies, which are extrapolated from a Gaussian smearing of 0.2 eV. Each energy had a search for lower electronic states. rev-vdW-DF2's also tested for a magnet, and the other methods have spin only where it found one. Wavenumbers are with the slab held still, so by the reduced mass the stretch of a bond to one of its atoms is too low, by up to about half where that atom is much the lighter. Reactants and products are each at their lowest found, and apart, from runs that aren't among those timed here. Atoms count as bonded within 1.22 times the sum of their covalent radii plus 0.1 Å, and hollows of different stacking aren't told apart.", "search": "The learned potential PET-MAD began 18 scans and 40 guesses with the bonds half made, and refined the lowest, which it also tried at 24 other places. Another learned potential climbed from 32 copies of the lowest tops. DFT tried 3 of the lowest paths, and a lower one may exist. Moves between sites and conformers are taken to be faster than the step. One calculator jumped between all these structures, which is the likely cause of any warning on its trajectory's energy.", "known_errors": ["Against 15 barriers of small molecules on Ru, Rh, Ir and NiAl, derived from measurements (three are those of functionals that match molecular beams, one of them RPBE), the mean absolute error was 0.41 eV (46% of the mean size) in rev-vdW-DF2, 0.50 (55%) in r²SCAN+rVV10, 0.35 (39%) in optB88-vdW and 0.16 (18%) in RPBE. On average rev-vdW-DF2 put the 7 from the gas 0.56 eV (77%) too low, the 5 splittings on the surface 0.29 eV (31%) too low and the 3 recombinations 0.28 eV (22%) too high. In rev-vdW-DF2, 29 differences between them of over 0.2 eV (0.87 on average) were 58% off, and 86% had the right sign. So rev-vdW-DF2 missed our pass mark (0.2 eV and 25%, with differences under 50% off and 85% right in sign). RPBE met it. Trends between faces are barely tested. No measured case had a halogen, a precursor or a large ligand, or was on Mo or a silicide.", "A random 162 steps were searched again on PET-MAD alone, about three times as hard and from another seed. In rev-vdW-DF2 its top was over 0.1 eV lower (about 14% of a typical barrier) in 24, and that much higher in 11. Only 10 of the lower ones were converged saddles that lead to the products, and those were at most 0.5 eV lower.", "As a test of the program alone, VASP made r²SCAN+rVV10 single points on the same structures for 1099 steps of smaller fragments without spin. Its barriers differed from our DFT code's by a mean 0.004 eV (0.6% of their mean size), and by at most 0.03."], "outcome": "The top is a saddle that was converged on DFT's forces, with a negative curvature along its mode. DFT relaxations from its two sides gave the structures before and after it. Those could stop at 0.05 eV/Å, so either may be a shelf and no true minimum.", "top_above_the_reactants_eV": {"rev-vdW-DF2": 0.66, "r²SCAN+rVV10": 0.59, "optB88-vdW": 0.73, "RPBE": 0.45, "range": "0.28 eV, 46% of their mean size (0.14 eV without RPBE)"}, "reaction_energy_eV": {"rev-vdW-DF2": 0.0, "r²SCAN+rVV10": -0.16, "optB88-vdW": 0.07, "RPBE": -0.05, "range": "0.23 eV, of values near zero (0.23 eV without RPBE)", "signs": "differ"}, "rates": {"about": "By transition-state theory, at kT/h over the highest in free energy of the top and the two sides, with no tunnelling, diffusion or count of equivalent paths. Where two fragments meet, a constant is per site, and is to be multiplied by both coverages. The adsorbate's atoms vibrate harmonically on a rigid slab, with imaginary modes and those under 50 cm⁻¹ raised to that, which understates the entropy of what is loosely bound.", "°C": [200, 300, 400], "forward": {"rev-vdW-DF2_zero_point_change_to_the_top_eV": -0.03, "rev-vdW-DF2_prefactor_over_the_top_at_300_°C_per_s": "2.2e+12", "log10_rate_constant_per_s": {"rev-vdW-DF2": [5.6, 6.8, 7.6], "r²SCAN+rVV10": [6.3, 7.4, 8.1], "optB88-vdW": [4.9, 6.2, 7.1], "RPBE": [7.9, 8.7, 9.2], "range": [3.0, 2.5, 2.1], "range_without_RPBE": [1.4, 1.2, 1.0]}}, "backward": {"rev-vdW-DF2_zero_point_change_to_the_top_eV": 0.02, "rev-vdW-DF2_prefactor_over_the_top_at_300_°C_per_s": "2.0e+12", "log10_rate_constant_per_s": {"rev-vdW-DF2": [5.1, 6.3, 7.2], "r²SCAN+rVV10": [4.1, 5.5, 6.5], "optB88-vdW": [5.0, 6.3, 7.2], "RPBE": [6.9, 7.8, 8.5], "range": [2.8, 2.3, 2.0], "range_without_RPBE": [1.0, 0.8, 0.7]}}}, "in_rev-vdW-DF2": {"apart": {"SiH2N(C(CH3)(NCH3))(CH3)*": "N to 1 Si; Si to 1 Co and 2 Si", "SiHN(C(CH3)(NCH3))(CH3)*": "N to 1 Si; Si to 1 Co and 1 Si", "H*": "H to 1 Co and 1 Si"}, "along_the_path": {"before": {"eV_against_the_top_on_the_structures_mesh": -0.67, "parting_Si16–H18_Å": 1.5, "bonded": "N to 1 Si; Si to 1 Co and 2 Si"}, "top": {"eV_against_the_top_on_the_structures_mesh": 0.0, "parting_Si16–H18_Å": 1.87, "bonded": "N to 1 Si; Si to 1 Co and 2 Si; H to 1 Si"}, "after": {"eV_against_the_top_on_the_structures_mesh": -0.33, "parting_Si16–H18_Å": 3.0, "bonded": "N to 1 Si; Si to 1 Co and 2 Si; H to 1 Si"}}, "at_the_top": {"bonds_to_the_slab_Å": {"N5–Si(s)": [1.93], "Si16–Co(s)": [2.16], "Si16–Si(s)": [2.49, 2.59], "H18–Si(s)": [1.64]}, "own_bonds_Å": {"C1–N5": 1.47, "N5–C6": 1.33, "C6–C7": 1.51, "C6–N11": 1.36, "N11–C12": 1.47, "N11–Si16": 1.79, "Si16–H17": 1.49, "Si16–H18": 1.87}, "bader_charge_e": -0.42, "bader_charges_e": {"C1": 0.3, "N5": -1.34, "C6": 1.02, "C7": 0.02, "N11": -1.41, "C12": 0.33, "Si16": 1.7}, "work_function_eV": {"clean": 5.15, "with_it": 3.18}, "d_band_centre_of_the_bonded_atoms_when_clean_eV": -1.26, "largest_move_of_a_slab_atom_Å": 0.21, "wavenumbers_cm-1": "35i 40 68 104 139 148 184 198 222 243 279 298 333 401 423 466 483 538 563 571 670 798 834 859 972 1004 1025 1078 1094 1104 1134 1154 1346 1359 1379 1409 1414 1429 1431 1449 1454 1466 1472 1520 2121 2932 2934 2954 3000 3008 3040 3042 3049 3078", "structure_Å": "C1 0.00 0.00 2.46; H2 -0.28 -0.97 2.90; H3 0.67 0.55 3.14; H4 0.56 -0.20 1.54; N5 -1.19 0.80 2.12; C6 -1.86 1.31 3.14; C7 -1.42 1.00 4.55; H8 -0.61 1.67 4.87; H9 -1.03 -0.03 4.62; H10 -2.24 1.10 5.26; N11 -2.94 2.12 3.00; C12 -3.43 2.86 4.17; H13 -2.59 3.29 4.74; H14 -4.03 2.22 4.84; H15 -4.07 3.68 3.83; Si16 -3.91 2.35 1.51; H17 -5.05 3.13 2.06; H18 -5.04 0.86 1.65; Si(s) -1.41 0.96 0.21; Co(s) -3.30 2.05 -0.54; Si(s) -5.26 0.85 0.03; Si(s) -3.28 4.34 -0.01"}}, "run_times": ["a search for a fragment's poses with the learned potential PET-MAD (126 atoms): 1,363 s on 16 vCPUs (AMD EPYC).", "a search for a step's saddles with the learned potential PET-MAD (126 atoms): 2,267 s on 16 vCPUs (Intel Xeon).", "rev-vdW-DF2 search for a saddle and its ends in our DFT code, with the learned potential PET-MAD choosing the steps, 2 runs (126 atoms): 1,011 to 1,099 s each on 16 vCPUs (AMD EPYC, Intel Xeon).", "rev-vdW-DF2 relaxation of a slab in our DFT code (108 atoms): 32 s on 16 vCPUs (AMD EPYC).", "rev-vdW-DF2 single point on a slab in our DFT code, with a search for lower electronic states, 3 runs (108 to 126 atoms): 19 to 453 s each on 16 vCPUs (AMD EPYC).", "r²SCAN+rVV10 single point on a slab in our DFT code, with a search for lower electronic states, 2 runs (108 to 126 atoms): 115 to 221 s each on 16 vCPUs (AMD EPYC).", "optB88-vdW single point on a slab in our DFT code, with a search for lower electronic states, 2 runs (108 to 126 atoms): 45 to 95 s each on 16 vCPUs (AMD EPYC).", "RPBE single point on a slab in our DFT code, with a search for lower electronic states, 2 runs (108 to 126 atoms): 34 to 65 s each on 16 vCPUs (AMD EPYC).", "searches for saddles and their ends with a learned potential, and not DFT (126 atoms): 29 s on one shared H100.", "rev-vdW-DF2 force constants of an adsorbate by finite differences in our DFT code, 3 runs (126 atoms): 646 to 944 s each on 16 vCPUs (AMD EPYC)."]}